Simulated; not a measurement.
{"series": "dissociative adsorption, as the face changes (reaction: In(CH₃)₃(g) → In(CH₃)₂* + CH₃*; crystal: InP; cover of the other sites: none)", "what_changes": "the face", "about": "These values are gathered from the members' own records, and the series may have further members that aren't given here. A pair of members is compared in the methods that have both. The methods disagree on it if two put it in opposite orders, each by more than any stated margin, and it's otherwise too close to tell if one is within that margin. Signs are counted likewise. A percentage is null where the mean size is within the margin. Agreement between methods doesn't show that they're right.", "quantities": [{"quantity": "the adsorption energy, in eV", "methods_and_checks": ["Plane-wave PAW DFT on slabs in the DFT code, with no zero-point terms. A learned potential proposed the structures, r²SCAN+rVV10 converged them, and any other method is a single point on those. This sort of step missed our check against measurements. Against 3 measured activation energies of hydrides' and HCl's sticking on Si(001) and Ge(001), with zero-point terms added and the lowest of our mechanisms for each, r²SCAN+rVV10 was off by 0.33 eV on average (98% of their mean size), and too low in each. On the same structures the error was 0.26 eV (77%) in HSE06-D3(BJ), 0.21 eV (62%) in rev-vdW-DF2, 0.19 eV (57%) in RPBE. An apparent activation energy of sticking is only a rough measure of the saddle's energy from the gas. RPBE has no dispersion term, so can put a state that dispersion binds, as it does a large adsorbed molecule, far too high. The methods' agreement is therefore also counted without it."], "members": [{"member": "(001)-2×4 with mixed dimers, at the two atoms of one dimer (bare In and bare P)", "r²SCAN+rVV10": -0.95, "HSE06-D3(BJ)": -1.08, "rev-vdW-DF2": -0.77, "RPBE": -0.15, "ωB97M-V": -0.92}, {"member": "(111)A-2×2, at two bonded surface atoms (bare In and bare P)", "r²SCAN+rVV10": -0.99, "HSE06-D3(BJ)": -1.11, "rev-vdW-DF2": -0.74, "RPBE": 0.12, "ωB97M-V": -1.01}], "agreement": {"margin": 0.03, "all methods but RPBE": {"on_each_member's_sign": {"agree": 2, "disagree": 0}, "on_each_pair's_order": {"agree": 0, "disagree": 0, "too_close_to_tell": 1}}, "all methods": {"on_each_member's_sign": {"agree": 1, "disagree": 1}, "on_each_pair's_order": {"agree": 0, "disagree": 1}}, "HSE06-D3(BJ) against r²SCAN+rVV10": {"on_each_member's_sign": {"agree": 2, "disagree": 0}, "on_each_pair's_order": {"agree": 0, "disagree": 0, "too_close_to_tell": 1}, "mean_difference": -0.125, "mean_absolute_difference_as_percent_of_the_mean_size": 12.9, "mean_absolute_difference_in_changes_between_members_as_percent_of_their_mean_size": 25.0}, "rev-vdW-DF2 against r²SCAN+rVV10": {"on_each_member's_sign": {"agree": 2, "disagree": 0}, "on_each_pair's_order": {"agree": 0, "disagree": 0, "too_close_to_tell": 1}, "mean_difference": 0.215, "mean_absolute_difference_as_percent_of_the_mean_size": 22.2, "mean_absolute_difference_in_changes_between_members_as_percent_of_their_mean_size": 175.0}, "ωB97M-V against r²SCAN+rVV10": {"on_each_member's_sign": {"agree": 2, "disagree": 0}, "on_each_pair's_order": {"agree": 1, "disagree": 0}, "mean_difference": 0.005, "mean_absolute_difference_as_percent_of_the_mean_size": 2.6, "mean_absolute_difference_in_changes_between_members_as_percent_of_their_mean_size": 125.0}, "RPBE against r²SCAN+rVV10": {"on_each_member's_sign": {"agree": 1, "disagree": 1}, "on_each_pair's_order": {"agree": 0, "disagree": 1}, "mean_difference": 0.955, "mean_absolute_difference_as_percent_of_the_mean_size": 98.5, "mean_absolute_difference_in_changes_between_members_as_percent_of_their_mean_size": 775.0}}}, {"quantity": "the reaction energy, in eV", "methods_and_checks": ["Plane-wave PAW DFT on slabs in the DFT code, with no zero-point terms. A learned potential proposed the structures, r²SCAN+rVV10 converged them, and any other method is a single point on those. This sort of step missed our check against measurements. Against 3 measured activation energies of hydrides' and HCl's sticking on Si(001) and Ge(001), with zero-point terms added and the lowest of our mechanisms for each, r²SCAN+rVV10 was off by 0.33 eV on average (98% of their mean size), and too low in each. On the same structures the error was 0.26 eV (77%) in HSE06-D3(BJ), 0.21 eV (62%) in rev-vdW-DF2, 0.19 eV (57%) in RPBE. An apparent activation energy of sticking is only a rough measure of the saddle's energy from the gas. RPBE has no dispersion term, so can put a state that dispersion binds, as it does a large adsorbed molecule, far too high. The methods' agreement is therefore also counted without it."], "members": [{"member": "(001)-2×4 with mixed dimers, at the two atoms of one dimer (bare In and bare P)", "note": "In RPBE another of its products lies lower.", "r²SCAN+rVV10": -1.45, "HSE06-D3(BJ)": -1.62, "rev-vdW-DF2": -1.24, "RPBE": -0.62, "ωB97M-V": -1.47}, {"member": "(111)A-2×2, at two bonded surface atoms (bare In and bare P)", "r²SCAN+rVV10": -1.77, "HSE06-D3(BJ)": -1.96, "rev-vdW-DF2": -1.41, "RPBE": -0.51, "ωB97M-V": -1.73}], "agreement": {"margin": 0.03, "all methods but RPBE": {"on_each_member's_sign": {"agree": 2, "disagree": 0}, "on_each_pair's_order": {"agree": 1, "disagree": 0}}, "all methods": {"on_each_member's_sign": {"agree": 2, "disagree": 0}, "on_each_pair's_order": {"agree": 0, "disagree": 1}}, "HSE06-D3(BJ) against r²SCAN+rVV10": {"on_each_member's_sign": {"agree": 2, "disagree": 0}, "on_each_pair's_order": {"agree": 1, "disagree": 0}, "mean_difference": -0.18, "mean_absolute_difference_as_percent_of_the_mean_size": 11.2, "mean_absolute_difference_in_changes_between_members_as_percent_of_their_mean_size": 6.2}, "rev-vdW-DF2 against r²SCAN+rVV10": {"on_each_member's_sign": {"agree": 2, "disagree": 0}, "on_each_pair's_order": {"agree": 1, "disagree": 0}, "mean_difference": 0.285, "mean_absolute_difference_as_percent_of_the_mean_size": 17.7, "mean_absolute_difference_in_changes_between_members_as_percent_of_their_mean_size": 46.9}, "ωB97M-V against r²SCAN+rVV10": {"on_each_member's_sign": {"agree": 2, "disagree": 0}, "on_each_pair's_order": {"agree": 1, "disagree": 0}, "mean_difference": 0.01, "mean_absolute_difference_as_percent_of_the_mean_size": 1.9, "mean_absolute_difference_in_changes_between_members_as_percent_of_their_mean_size": 18.8}, "RPBE against r²SCAN+rVV10": {"on_each_member's_sign": {"agree": 2, "disagree": 0}, "on_each_pair's_order": {"agree": 0, "disagree": 1}, "mean_difference": 1.04, "mean_absolute_difference_as_percent_of_the_mean_size": 64.9, "mean_absolute_difference_in_changes_between_members_as_percent_of_their_mean_size": 134.4}}}]}